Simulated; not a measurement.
{"formula": "SrVF5", "space_group": "P2_1/c", "property": "surface energy and band edges", "of": {"face": "(0 1 0)", "termination": "half a plane of F, with F at 0.41 Å beneath it as cut"}, "method": {"name": "r²SCAN+U (U = 1 eV on V) on a slab, with HSE06 for the band edges that are marked so", "program": "dft", "known_error": "Magnets with a gap are untested, and on ten faces of other crystals ionisation energies were on average 0.8 eV too low in r²SCAN and 0.4 eV off in HSE06, and up to 1.7 and 1.1 too low. No slab in those tests had a U."}, "notes": ["The slab was started in the crystal's magnetic order, and no other was tried at the face.", "The band edges are the crystal's own, and leave out the face's states in the gap.", "The moments are sizes, for each element's outermost atoms, however deep those lie. Each is within a sphere whose radius is about 0.4 of its atom's shortest bond, so a change in that bond at the face changes the value by that alone.", "The cut leaves half of one plane on each side, and a face that ends in a whole plane can have very different values.", "The cut breaks 11.6 Sr–F (2.45 to 2.87 Å) and 1.9 V–F (1.99 Å) bonds per nm², for the two new faces together.", "The slab is bare and stoichiometric. A learned potential (PET-OMat) chose its cut and starting positions, from which r²SCAN+U relaxed it, with its middle held. A reconstruction may have been missed.", "The remaining notes are on the crystal's structure and ground state.", "In our tests on five chlorides and bromides, the gap in r²SCAN with a U was up to 1.5 eV too narrow. We have tested no fluoride, whose gap may be several eV too narrow.", "r²SCAN+U can choose the wrong magnetic order, or give one to a crystal that really has none."], "caution": "Some of these results are doubtful; see the notes after them.", "structure": {"cell": {"a": 7.061, "b": 7.251, "c": 14.702, "beta": 94.73}, "sites": [["Sr", "4e", 0.001, 0.1576, 0.138], ["Sr", "4e", 0.3087, 0.1612, 0.4156], ["V", "4e", 0.1897, 0.6846, 0.1256], ["V", "4e", 0.4934, 0.6193, 0.3369], ["F", "4e", -0.0048, 0.0099, 0.6069], ["F", "4e", 0.0284, 0.6876, 0.7059], ["F", "4e", 0.0454, 0.6742, 0.5349], ["F", "4e", 0.3032, 0.5049, 0.4059], ["F", "4e", 0.3021, 0.5538, 0.2305], ["F", "4e", 0.3135, 0.1603, 0.2438], ["F", "4e", 0.3115, 0.1946, 0.0683], ["F", "4e", 0.3477, 0.5782, 0.0417], ["F", "4e", 0.3557, 0.6623, 0.8495], ["F", "4e", 0.4029, 0.6351, 0.6485]], "relaxed_in": "r²SCAN+U (U = 1 eV on V)", "starting_structure": "a measured one from the Crystallography Open Database", "slab": {"atoms": 168, "thickness_A": 21.8, "surface_cell": {"a": 7.06, "b": 14.7, "gamma": 85.3}}}, "values": {"surface_energy_J_per_m2": 0.46, "ionisation_energy_eV": 6.1, "electron_affinity_eV": 4.28, "ionisation_energy_hse06_eV": 7.13, "electron_affinity_hse06_eV": 3.54, "gap_at_face_eV": 1.16, "filled_surface_states_above_valence_top_eV": 0.66, "tensile_surface_stress_averaged_over_directions_N_per_m": 0.8, "outer_atoms_move_out_from_slab_middle_A": {"F": {"least": -0.07, "greatest": 0.17}}, "moment_within_spheres_of_topmost_atoms_μB": {"V": 1.46}, "their_moment_within_spheres_in_the_crystal_μB": {"V": 1.5}}, "ground_state": {"method": "r²SCAN+U", "program": "dft", "energy_above_hull_meV_per_atom": 0, "magnetic_order": "antiferromagnetic", "kind_of_order_is_decided_in_this_method": false}, "notes_on_the_results": {"notes": ["In HSE06 the crystal and the slab may have their open shells in different states, so its band edges are less sure.", "In the slab's middle, the orbitals that have a U started from the crystal's own filling. Near its faces they went on from a thinner slab's, which had started from that too. The free atoms were slightly shaken. Some or all of the outer V ions ended in another filling than the crystal's. The outer ions' other fillings weren't searched, and one may lie lower.", "The remaining notes are on the crystal's structure and ground state.", "The magnetic order is undecided, since the lowest states are too close to rank with confidence.", "The gap depends on the order: in r²SCAN+U and on the same k-points, another state, with a net moment of 1.0 μB per formula unit, has a gap that is 0.06 eV narrower."]}, "run_times": {"this_property": ["The learned potential PET-OMat, first guess at the structure, which DFT may not use (56 atoms): 11 s on 4 vCPUs (Intel Xeon).", "The learned potential PET-OMat, screening and relaxations of candidate slabs, 6 runs: from 9 s (at most 96 atoms) to 21 min (at most 200 atoms, 13 faces) on 16 vCPUs, summing to 32 min.", "r²SCAN+U relaxation in a fixed cell, 8 runs (spin-polarised): from 97 s (56 atoms, 24 k-points, 6 steps) to 17 min (168 atoms, 6 k-points, cell with vacuum, 6 steps) on 16 vCPUs, summing to 47 min.", "r²SCAN+U single point, 11 runs (spin-polarised): from 34 s (56 atoms, 4 k-points, cell with vacuum) to 5.0 min (168 atoms, 6 k-points, cell with vacuum) on 16 vCPUs, summing to 21 min.", "r²SCAN+U single point with band energies, 3 runs (spin-polarised): from 32 s (56 atoms, 12 k-points, bands at 1 k-point) to 13 min (168 atoms, 6 k-points, bands at 17 k-points, cell with vacuum) on 16 vCPUs, summing to 21 min.", "HSE06 single point with band energies (56 atoms, 12 k-points, bands at 3 k-points, spin-polarised): 11 min on 32 vCPUs (Intel Xeon).", "HSE06 single point (56 atoms, 4 k-points, spin-polarised, cell with vacuum): 2.8 h on 16 vCPUs (AMD EPYC).", "HSE06 single point (112 atoms, 2 k-points, spin-polarised, cell with vacuum): 2.7 h on 32 vCPUs (AMD EPYC).", "HSE06 single point, with its SCF unconverged (112 atoms, 2 k-points, spin-polarised, cell with vacuum): 22 min on 32 vCPUs (AMD EPYC).", "Together these used 183 vCPU-hours.", "These runs were for 3 cuts of its faces together."]}}